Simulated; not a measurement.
{"formula": "Ba3CeCr2O9", "space_group": "C2", "property": "orbital make-up of the electronic states", "method": {"name": "r²SCAN+U (U = 1 eV on Ce and 1 eV on Cr), with Löwdin's projections of the states", "program": "dft", "known_error": "We haven't tested it with a U on an f shell, and without a U another choice of orbitals often changes a share by 10 to 60% of itself, and typically moves a centre by 0.1 eV, or by 0.3 for an early metal's d and 0.7 for a metal's p."}, "notes": ["The DFT code projects the states on free atoms' orbitals, made orthogonal by Löwdin's method, and our own script averages over energy, so counts and shares are approximate.", "A shell's centre is the mean energy of the middle 80% of its filled states, over all its element's atoms, and its marks are the means around their 10% and 90% points. Its count includes its share of the bonds, so a formally empty shell has one too.", "What a shell has below the lowest energy that is counted, as in the 2s bands of N, O and F, is left out, so its count can be short.", "Energies are from the valence-band top, and states are counted down to −12 eV, or −17 for Ba 5p. A shell may have gaps between its marks, so its centre is a mean and needn't be a level. Weight in a distant band can pull a mark far out, and the centre too.", "The U lowers the filled states of the shell that it acts on and raises the empty ones, so these figures depend on its size.", "The shares of the highest filled and the lowest empty state are means over any states that are degenerate with them. Those within 0.3 eV can differ, since a flatter band nearby can outweigh that state.", "The rest of the states lies in shells that aren't named, such as most elements' outer s, or in no orbital, as between the atoms. Most metals' empty p shells aren't projected on, so their neighbours' counts and shares take in part of that weight.", "The empty d shell of Ba is projected on for the shares, and not for the counts.", "The d shells of Ba and Ce are wide enough to take in part of the neighbours' states, so their weight in the filled states can be too high.", "These states are calculated without spin–orbit coupling, which would split Ba 5p and Ce 4f.", "The remaining notes are on the crystal's structure and ground state.", "r²SCAN+U can choose the wrong magnetic order, or give one to a crystal that really has none.", "With a U, an order of the d orbitals can distort a crystal far more than it really does."], "caution": "The crystal's structure or ground state is in some doubt; see the notes after the results.", "values": {"filled_shells": {"Ba 5p": {"electrons_per_atom": 5.9, "centre_eV": -10.87, "lower_mark_eV": -11.2, "upper_mark_eV": -9.5}, "Ce 5d": {"electrons_per_atom": 1.7, "centre_eV": -3.22, "lower_mark_eV": -7.3, "upper_mark_eV": -1.5}, "Ce 4f": {"electrons_per_atom": 0.9, "centre_eV": -1.92, "lower_mark_eV": -3.2, "upper_mark_eV": -0.8}, "Cr 3d": {"electrons_per_atom": 4.0, "centre_eV": -2.97, "lower_mark_eV": -4.5, "upper_mark_eV": -0.2}, "O 2p": {"electrons_per_atom": 5.0, "centre_eV": -2.37, "lower_mark_eV": -4.3, "upper_mark_eV": -0.8}}, "shares_within_0.3_eV_of_the_valence_band_top_percent": {"O 2p": 52, "Cr 3d": 39, "Ba 5d": 3, "Ce 4f": 1, "Ce 5d": 1, "the rest": 3}, "shares_within_0.3_eV_of_the_conduction_band_bottom_percent": {"Cr 3d": 61, "O 2p": 29, "Ba 5d": 3, "Ce 4f": 3, "Ce 5d": 1, "the rest": 3}, "shares_of_the_highest_filled_state_percent": {"O 2p": 52, "Cr 3d": 40, "Ba 5d": 3, "Ce 4f": 1, "the rest": 4}, "shares_of_the_lowest_empty_state_percent": {"Cr 3d": 63, "O 2p": 26, "Ba 5d": 4, "Ce 4f": 3, "Ce 5d": 1, "the rest": 3}}, "structure": {"cell": {"a": 9.934, "b": 5.795, "c": 7.126, "beta": 90.69}, "sites": [["Ba", "2a", 0, 0, 0], ["Ba", "4c", 0.1675, 0.4997, 0.6818], ["Ce", "2b", 0, 0.9988, 0.5], ["Cr", "4c", 0.1647, 0.4935, 0.1559], ["O", "2a", 0, 0.5063, 0], ["O", "4c", 0.086, 0.2637, 0.3153], ["O", "4c", 0.0869, 0.7317, 0.3138], ["O", "4c", 0.1834, 0.0049, 0.6852], ["O", "4c", 0.2452, 0.2671, 0.0062]], "relaxed_in": "r²SCAN+U (U = 1 eV on Ce and 1 eV on Cr)", "starting_structure": "a calculated one from the Alexandria database"}, "ground_state": {"method": "r²SCAN+U", "program": "dft", "energy_above_hull_meV_per_atom": 67, "magnetic_order": "antiferromagnetic"}, "notes_on_the_results": {"notes": ["The highest energy at which Ba 5p holds most of the states is −10.45 eV, and the next band begins 5.35 eV above that.", "The remaining notes are on the crystal's structure and ground state.", "The crystal's relaxation began in space group P-3m1 with 15 atoms in the primitive cell, and didn't keep that symmetry.", "The electrons with a U may settle in several states, and this is the lowest that a search found in this cell.", "In our tests on oxides of tetravalent or pentavalent Cr, so narrow a gap in r²SCAN with a U was typically a quarter of HSE06's. So it may be several times too narrow, though the only one that we could set against measurement was too wide."]}, "run_times": {"this_property": ["r²SCAN+U single point with density of states, 2 runs (30 atoms, 6×6×6 k-mesh, 11×11×11 k-mesh for the density of states, spin-polarised): 5.6 to 12 min each on 16 vCPUs.", "Of these, the runs added for the analysis of the shells (methods run: r²SCAN+U) used 3.1 vCPU-hours.", "Of these, the runs added for the analysis of the band edges (methods run: r²SCAN+U) used 89 vCPU-minutes.", "A calculation may also rest on runs that weren't added for it."]}}